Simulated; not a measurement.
{"film": "amorphous In–Zn oxide (In:Zn = 1:2)", "defect": "an oxygen vacancy", "method": "Plane-wave PAW DFT in VASP 6.6.1, with the potentials In_d, Ga_d_GW, Zn, O and H, at 450 eV, in a periodic amorphous cell of about 72 metal atoms, made self-consistent at the one k-point (¼, ¼, ¼). Each run begins with a rough one in PBEsol, which in a charged cell gives a BRMIX warning, as it starts from neutral atoms. Every run is a single point at a structure that r²SCAN relaxed in our DFT code, in a cell that a learned potential had quenched. A defect's structure is a minimum from a search about one site. It needn't be the lowest there, nor its charge the stable one. The cell has one defect for about 100 O, and a uniform background cancels any charge. Its O are matched to the perfect film's by the least movement, which also names any vacant site, and a distance from the defect is from the nearest of that site and its H. r²SCAN and LAK are meta-GGAs, and HSE06 is a screened hybrid. A hyperfine coupling, as ESR or ENDOR sees it, is between the cell's one unpaired electron and a nucleus, with the atoms at rest, scalar relativity and no spin–orbit coupling. It has an isotropic (Fermi contact) part and a dipolar one, and its principal values include both. The core's polarisation is included for O, and left out for the metals. The nuclear g-factors are 5.586 for ¹H, −0.758 for ¹⁷O, 1.231 for ¹¹⁵In, 1.344 for ⁶⁹Ga and 0.350 for ⁶⁷Zn, from PySCF's table. An atom's spin is that within its own sphere, so the atoms' spins add up to less than one, and H's small sphere holds only about 37% of a neutral H atom's. The spread is the share of the atoms over which the spin lies, by the participation ratio of their spins' sizes. The pattern's standard deviation is that in field of all the ESR lines together, resolved splittings included, from the couplings of all the cell's In, Ga and H, taken as those isotopes, over all directions, at a g of 2 and in a much greater field. It isn't one line's width, and where one nucleus gives most of it, ESR may see separate lines. In, Ga and Zn count as bonded to O within 2.65, 2.35 and 2.5 Å, and to H within 2.45, 2.2 and 2.25, and H to O within 1.3.", "film's_making": "The film is modelled by 7 cubic, periodic and stoichiometric cells of 156 atoms, with no surface and no hydrogen of their own. A learned potential cooled each from a melt, at 10 K/ps from 1,900 to 700 K, at no pressure. 1 more of this film's cells was dropped for beginning to crystallise. r²SCAN relaxed the cells to zero pressure, though a cube keeps a shear stress of about 1 GPa, and aged them: it put a vacancy (neutral, and +2) or a proton at each O, or a hydride beside each metal atom, relaxed, undid that and relaxed again, and kept any form that was over 0.04 eV lower with no O–O or metal–metal bond. A wider search can still find lower ones. A sputtered or ALD film isn't made so, and its structure may differ.", "known_errors": "Such a form is almost never the stable one, and many sites have none. Of about 2,100, 99% lay over the mean of the two neighbouring charges in HSE06, and a neutral H atom by 1.7 to 3.2 eV. In eight small radicals in r²SCAN, each element's largest principal values were on average within 3% of those of PySCF with all electrons. In another, whose spin lies in a p orbital of O, r²SCAN's isotropic part there was 50% too large, and HSE06's 4%. At a Zn with spin in its d shell, the core's term that is left out can exceed the isotropic coupling. In six defects' cells in r²SCAN, four k-points moved the largest isotropic coupling by at most 3%, though in three the gap closed, so a larger cell, which wasn't tried, might not hold the electron so. LAK's and HSE06's values are at r²SCAN's structure, and would differ at their own. No second code has repeated a film.", "lab_check": "Against the largest principal values at ten nuclei, of interstitial Zn in ZnSe, H in CaF₂, muonium in MgO and the radicals ZnH, GaO and InO, HSE06's median miss was 5%, with eight within 30%, which passes our bars of 15% and three quarters. r²SCAN's was 5%, and LAK's 6%. But the only Ga and In among them, in GaO and InO, were 46 and 68% too small in HSE06, 30 and 44% in r²SCAN, and 10 and 12% in LAK. We found no measured coupling of a vacancy, or in a film.", "series": "Hyperfine couplings: oxygen vacancies in amorphous In–Zn oxide (In:Zn = 1:2)", "cell": {"name": "cell 3, site 97", "atoms_with_no_defect": "In24 Zn48 O84", "side_Å": 12.44, "film's_density_g/cm³": 6.17}, "charge": "+1", "metals_about_the_vacant_site_in_the_perfect_film": "In2Zn2", "atoms_within_4_Å_of_the_defect_or_described_below,_by_their_numbers_in_this_cell,_xyz_in_Å": "the vacant site: 0.00 0.00 0.00; Zn 59: -0.65 -0.94 1.77; O 128: -0.92 -1.91 0.13; Zn 28: -1.51 -0.88 -1.35; O 118: -2.14 0.57 -0.25; In 21: -0.86 1.98 -0.83; O 139: 1.38 -1.33 1.68; In 12: 2.55 -0.37 0.13; O 119: -0.56 0.42 -2.84; O 103: -0.29 2.90 1.02; O 78: 1.09 2.45 -1.54; O 73: 2.05 -2.14 -0.94; O 115: -1.43 0.63 2.83; Zn 42: 1.33 0.89 -2.85; O 121: 2.80 1.55 0.99; O 148: 2.86 0.37 -1.84; Zn 55: 1.55 -3.06 0.74; In 11: 1.77 3.39 0.46; Zn 24: -0.69 2.48 2.91; In 13: -1.58 -3.59 -2.71; In 5: 1.18 -2.83 -2.66; In 18: -1.52 -3.39 -5.83; O 141: -0.26 -2.63 -4.24; O 132: -2.51 -4.58 -1.13", "about_this_form": ["In r²SCAN this form's highest filled level lies over the conduction edge or within 0.6 eV of it, so in a larger cell the band may take its electrons.", "The perfect film here is a lower form of the cell, to which the search for this defect led."], "electrons": "one more than O²⁻, OH⁻, H⁻ and H₂ need", "spin's_spread": {"r²SCAN": 0.07, "LAK": 0.061, "HSE06": 0.055}, "atom_with_the_most_spin_in_its_sphere": {"r²SCAN": "O 141", "LAK": "O 141", "HSE06": "O 141"}, "nuclei,_which_are_any_H_and_the_atoms_with_the_most_spin_or_contact_density": [{"nucleus": "¹⁷O of atom 141", "neighbours_(and_how_many_O_each_metal_has)": "In at 2.15 Å (4 O), In at 2.17 Å (5 O), In at 2.23 Å (4 O)", "from_the_defect_Å": 4.99, "in_the_perfect_film": "In at 2.11 Å (5 O), In at 2.11 Å (5 O), In at 2.14 Å (5 O)", "moved_from_there_Å": 0.5, "spin_in_s,_p_and_d": {"r²SCAN": "0.013 0.132 0.000", "LAK": "0.013 0.138 0.000", "HSE06": "0.015 0.146 0.000"}, "isotropic_coupling_MHz": {"r²SCAN": -117, "LAK": -123, "HSE06": -127}, "principal_values_MHz": {"r²SCAN": [-92, -92, -168], "LAK": [-99, -99, -171], "HSE06": [-98, -98, -184]}}, {"nucleus": "¹¹⁵In of atom 13", "neighbours": "O at 2.07, 2.08, 2.13 and 2.23 Å; nearest metal In at 2.86 Å", "from_the_defect_Å": 4.76, "in_the_perfect_film": "O at 2.08, 2.09, 2.09, 2.14 and 2.14 Å; nearest metal Zn at 2.98 Å", "moved_from_there_Å": 0.28, "spin_in_s,_p_and_d": {"r²SCAN": "0.053 0.044 0.012", "LAK": "0.059 0.055 0.011", "HSE06": "0.065 0.046 0.014"}, "isotropic_coupling_MHz": {"r²SCAN": 1673, "LAK": 1748, "HSE06": 1834}, "principal_values_MHz": {"r²SCAN": [1617, 1621, 1780], "LAK": [1682, 1687, 1875], "HSE06": [1771, 1777, 1954]}}, {"nucleus": "¹¹⁵In of atom 5", "neighbours": "O at 2.04, 2.05, 2.15 and 2.15 Å; nearest metal In at 2.86 Å", "from_the_defect_Å": 4.06, "in_the_perfect_film": "O at 2.06, 2.07, 2.11, 2.16 and 2.17 Å; nearest metal Zn at 3.02 Å", "moved_from_there_Å": 0.11, "spin_in_s,_p_and_d": {"r²SCAN": "0.039 0.030 0.012", "LAK": "0.042 0.035 0.011", "HSE06": "0.047 0.031 0.013"}, "isotropic_coupling_MHz": {"r²SCAN": 1216, "LAK": 1228, "HSE06": 1306}, "principal_values_MHz": {"r²SCAN": [1172, 1182, 1294], "LAK": [1177, 1186, 1321], "HSE06": [1258, 1267, 1393]}}, {"nucleus": "¹⁷O of atom 132", "neighbours_(and_how_many_O_each_metal_has)": "Zn at 2.02 Å (4 O), Zn at 2.03 Å (4 O), In at 2.08 Å (4 O), In at 2.29 Å (6 O)", "from_the_defect_Å": 5.34, "in_the_perfect_film": "Zn at 2.04 Å (4 O), Zn at 2.04 Å (4 O), In at 2.09 Å (5 O), In at 2.24 Å (6 O)", "moved_from_there_Å": 0.15, "spin_in_s,_p_and_d": {"r²SCAN": "0.004 0.051 0.000", "LAK": "0.004 0.053 0.000", "HSE06": "0.005 0.053 0.000"}, "isotropic_coupling_MHz": {"r²SCAN": -38.7, "LAK": -39.9, "HSE06": -41.0}, "principal_values_MHz": {"r²SCAN": [-28.8, -29.1, -58.3], "LAK": [-30.2, -30.5, -59.1], "HSE06": [-30.4, -30.7, -61.8]}}, {"nucleus": "¹¹⁵In of atom 18", "neighbours": "O at 2.08, 2.12, 2.16, 2.17 and 2.22 Å; nearest metal In at 3.13 Å", "from_the_defect_Å": 6.92, "in_the_perfect_film": "O at 2.09, 2.11, 2.13, 2.20 and 2.23 Å; nearest metal In at 3.06 Å", "moved_from_there_Å": 0.11, "spin_in_s,_p_and_d": {"r²SCAN": "0.006 0.003 0.001", "LAK": "0.005 0.003 0.001", "HSE06": "0.006 0.003 0.001"}, "isotropic_coupling_MHz": {"r²SCAN": 191, "LAK": 155, "HSE06": 176}, "principal_values_MHz": {"r²SCAN": [186, 187, 201], "LAK": [149, 150, 164], "HSE06": [170, 171, 186]}}, {"nucleus": "¹¹⁵In of atom 12", "neighbours": "O at 2.12, 2.13, 2.13, 2.15 and 2.16 Å; nearest metal Zn at 2.93 Å", "from_the_defect_Å": 2.58, "in_the_perfect_film": "O at 2.12, 2.14, 2.17, 2.20, 2.26 and 2.32 Å; nearest metal Zn at 2.98 Å", "moved_from_there_Å": 0.33, "spin_in_s,_p_and_d": {"r²SCAN": "0.002 0.001 0.000", "LAK": "0.002 0.001 0.000", "HSE06": "0.002 0.001 0.000"}, "isotropic_coupling_MHz": {"r²SCAN": 67.8, "LAK": 53.0, "HSE06": 60.0}, "principal_values_MHz": {"r²SCAN": [66.0, 66.5, 70.8], "LAK": [51.1, 51.7, 56.2], "HSE06": [58.1, 58.6, 63.4]}}], "ESR_pattern's_standard_deviation_mT": {"whole": {"r²SCAN": 213.6, "LAK": 220.2, "HSE06": 232.2}, "without_the_nucleus_that_adds_most": {"r²SCAN": 127.0, "LAK": 127.4, "HSE06": 135.7}}, "run_times": ["r²SCAN single point with spin, and hyperfine couplings, in VASP (155 atoms): 2,059 s on 16 vCPUs (AMD EPYC).", "LAK single point with spin, and hyperfine couplings, in VASP (155 atoms): 3,352 s on 16 vCPUs (Intel Xeon).", "HSE06 single point with spin, and hyperfine couplings, in VASP (155 atoms): 3,497 s on 32 vCPUs (AMD EPYC)."]}